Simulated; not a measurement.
{"material": "Pd on GaAs(110)", "family": "semiconductors under one contact", "design": {"semiconductor": "GaAs", "face": "(110)", "contact": "Pd"}, "name": "Pd on GaAs(110)", "semiconductor": "GaAs", "semiconductor_face": "(110)", "contact": "Pd", "contact_structure": "fcc", "contact_space_group": "Fm-3m", "spin": "none, so any magnetic order is left out", "terminating_element": null, "segregated_element": null, "method": "Periodic cells of alternating semiconductor and contact, each with two interfaces and its own orientation of the contact, which takes the strain. The learned potential PET-MAD chose each cell's endings and arrangement. Our DFT code then relaxed all but the semiconductor's middle in r²SCAN (PAW, 480 eV). A barrier joins r²SCAN's Fermi level to the bulk's HSE06 band edges through the electrostatic potential in that middle, with spin–orbit coupling in the valence edge. It and the interface energy are means of the cell's two interfaces. The interface energy is against the bulk semiconductor and the strained contact, whose strain energy is the learned potential's, at the chemical potentials given, and against the pure element for any added atoms. A relaxation has settled once its forces are under 0.12 eV/Å and the next step promises under 0.03 eV, or once they are under 0.35 eV/Å and two steps have gained under 0.03 eV.", "check_against_measurements": {"summary": "The calculated electron barriers were compared with 84 published values, for cleanly laid metals and a few silicides on 16 semiconductors, and their difference between two semiconductors under one contact was 0.42 eV off (root mean square), or 0.38 eV without two partly finished cases. Diamond, SiC, GaN and ZnO were then set aside, as their barriers had been 0.6 to 1.2 eV off in separate checks of changing the contact, and on the other eleven it was 0.30 eV off, against 0.58 eV for predicting none, with barriers that were 0.16 eV too low on average, and nearly 0.4 eV on ZnS, ZnTe and CdTe. The difference between two contacts on one III–V crystal was worse than predicting none, and so was that between two nitrides or other such compounds on Si or Ge. On Ge, counting a later comparison, six of the seven contacts that were calculated under 0.35 eV measure 0.49 to 0.60. The ordered alloys, InAs, GaSb, AlSb, AlP, BP, BAs, BeTe, CdSe, the polar faces of CdS, compound contacts on any of these but Si and Ge, hole barriers, interface energies and the effect of changing the face are unchecked.", "properties": {"electron barrier": {"bar": "missed, with an error in a change of 0.42 eV, against a bar of 0.40 and 1.50 for predicting no change, once two partly finished cases are counted", "least_change_taken_as_resolved": "0.45 eV"}}, "failed": {"a barrier's change between two contacts on one III–V crystal": "an error in a change of 0.22 eV, against a bar of 0.40 and 0.17 for predicting no change", "a barrier's change between two nitrides or other such compounds on Si or Ge": "an error in a change of 0.36 eV, against a bar of 0.40 and 0.26 for predicting no change"}}, "notes": ["arsenic's chemical potential is against its layers as r²SCAN relaxed them, which lie much further apart than in grey arsenic", "every interface is clean and at 0 K; the search lets the outer 3 to 4 Å of each crystal mix, which for a reactive metal can take up most or all of the contact, as that may be only 11 Å thick", "the search is short and can miss the lowest arrangement, and the barriers have no image lowering or band bending", "the k-mesh is shifted to leave out the zone's centre, so states at a band's very edge aren't sampled; a negative barrier means that the Fermi level lies in the band, and its size is rough", "VASP supplied the band edges' small steps from the k-mesh to the true extrema, and the spin–orbit shift"], "caution": "Some of these results are doubtful; see the notes after them.", "electron_barrier_eV": 0.71, "hole_barrier_eV": 0.52, "hse06_band_gap_eV": 1.23, "interface_energy_J_per_m2": -1.61, "values_are": "means over the cells", "cells_without_a_result": 0, "barrier_standard_error_eV": 0.07, "barrier_standard_error_is": "from the 0.14 eV by which such a contact's cells usually scatter", "chemical_potentials_against_the_elements_eV": {"Ga": -0.45, "As": -0.45, "Pd": 0.0}, "cells": [{"contact_face": "(110)", "contact_strains_percent": [2.6, 2.6], "area_angstrom2": 45.5, "formula": "As27Ga28Pd40", "electron_barrier_eV": 0.77, "hole_barrier_eV": 0.45, "interface_energy_J_per_m2": -1.5, "rough_electron_barriers_at_the_semiconductors_upper_and_lower_faces_from_the_field_in_its_middle_eV": [0.67, 0.87], "depth_of_the_deepest_atom_whose_bonding_differs_from_the_bulks_angstrom": 4.0, "k_mesh": [4, 4, 1], "largest_force_eV_per_angstrom": 0.094, "relaxation_settled": true, "thickest_mixed_layer_angstrom": 6.7, "contact_atoms": 40, "contact_atoms_over_3.6_angstrom_from_the_semiconductors": 5, "structure_from_the_learned_potential": {"lattice_angstrom": [[4.01, 5.671, 0.0], [-4.01, 5.671, 0.0], [-2.159, -0.489, 39.048]], "species": ["As", "Pd", "Pd", "Pd", "As", "Ga", "Pd", "Pd", "Pd", "Pd", "As", "Pd", "Ga", "Pd", "Ga", "Ga", "Pd", "Pd", "Pd", "As", "Pd", "Ga", "As", "As", "Ga", "Ga", "As", "Ga", "As", "Ga", "As", "Ga", "As", "Ga", "As", "Ga", "As", "Ga", "As", "Ga", "As", "Ga", "As", "Ga", "As", "Ga", "As", "Ga", "As", "Ga", "As", "Ga", "As", "Ga", "As", "Ga", "As", "As", "As", "Ga", "Pd", "Ga", "Ga", "As", "Pd", "Pd", "Pd", "As", "Pd", "Pd", "As", "Pd", "Ga", "Pd", "Ga", "Pd", "Pd", "Pd", "Ga", "Pd", "Pd", "Pd", "Pd", "Pd", "Pd", "Pd", "Pd", "Pd", "Pd", "Pd", "Pd", "Pd", "Pd", "Pd", "Pd"], "cartesian_positions_angstrom": [[2.909, 5.403, -17.957], [-1.614, 2.348, -17.641], [-1.733, 8.453, -17.666], [-1.466, 5.38, -17.306], [0.197, 7.272, -16.779], [0.286, 3.718, -16.444], [0.512, 1.183, -16.047], [0.076, 9.648, -15.985], [1.831, 5.687, -15.73], [-1.609, 2.752, -14.918], [-2.152, 5.149, -14.772], [-0.899, 7.319, -14.562], [2.647, 4.076, -13.938], [0.137, 4.673, -13.68], [0.346, 1.96, -13.624], [1.354, 6.808, -13.385], [-2.26, 5.881, -12.44], [-1.491, 3.034, -11.991], [1.541, 3.101, -11.801], [0.059, 9.764, -11.846], [0.061, 7.144, -11.302], [-0.024, 4.732, -10.72], [2.138, 7.26, -10.062], [-2.081, 7.156, -10.015], [-0.054, 11.302, -9.946], [2.061, 8.539, -7.978], [0.003, 4.326, -8.142], [-2.039, 8.558, -7.965], [0.012, 9.893, -7.968], [0.0, 0.0, -6.015], [-2.005, 7.088, -6.015], [0.0, 5.671, -6.015], [2.005, 7.088, -6.015], [2.005, 2.835, -4.01], [0.0, 9.924, -4.01], [-2.005, 2.835, -4.01], [0.0, 4.253, -4.01], [-4.01, 5.671, -2.005], [-2.005, 7.088, -2.005], [0.0, 5.671, -2.005], [2.005, 7.088, -2.005], [2.005, 2.835, 0.0], [0.0, 9.924, 0.0], [-2.005, 2.835, 0.0], [0.0, 4.253, 0.0], [0.0, 0.0, 2.005], [-2.005, 7.088, 2.005], [0.0, 5.671, 2.005], [2.005, 7.088, 2.005], [-2.005, 8.506, 4.01], [0.0, 9.924, 4.01], [-2.005, 2.835, 4.01], [0.0, 4.253, 4.01], [0.0, 0.0, 6.015], [-2.005, 7.088, 6.015], [0.0, 5.671, 6.015], [2.005, 7.088, 6.015], [0.002, 9.924, 8.042], [0.036, 4.182, 7.984], [-1.96, 8.42, 8.051], [2.308, 6.041, 8.99], [2.021, 8.411, 8.19], [-3.724, 5.396, 10.37], [0.106, 5.448, 10.114], [-0.241, 2.436, 10.386], [-1.814, 6.872, 9.943], [-3.186, 2.35, 10.464], [-1.532, 8.718, 11.392], [2.129, 5.431, 11.773], [-1.735, 4.644, 11.773], [-1.599, 2.208, 12.452], [-0.033, 8.117, 13.196], [-3.753, 5.128, 13.361], [0.745, 2.971, 13.082], [0.064, 5.4, 13.546], [2.233, 6.332, 14.429], [-1.753, 3.626, 14.466], [-1.952, 6.475, 14.392], [-1.748, 9.126, 15.028], [0.255, 4.916, 15.962], [0.228, 7.734, 15.902], [-3.832, 4.911, 15.865], [-3.838, 7.804, 15.865], [-1.821, 6.365, 17.211], [-1.783, 9.175, 17.442], [2.239, 6.337, 17.265], [-1.813, 3.523, 17.251], [-3.847, 7.801, 18.6], [0.166, 4.928, 18.754], [0.248, 7.72, 18.62], [-3.774, 4.926, 18.645], [-1.893, 3.516, 20.039], [-1.888, 6.361, 19.914], [-1.591, 9.16, 20.161], [2.369, 6.347, 20.046]]}, "structure_relaxed_in_r2scan": {"lattice_angstrom": [[4.01, 5.671, 0.0], [-4.01, 5.671, 0.0], [-2.188, -0.486, 39.072]], "species": ["As", "Pd", "Pd", "Pd", "As", "Ga", "Pd", "Pd", "Pd", "Pd", "As", "Pd", "Ga", "Pd", "Ga", "Ga", "Pd", "Pd", "Pd", "As", "Pd", "Ga", "As", "As", "Ga", "Ga", "As", "Ga", "As", "Ga", "As", "Ga", "As", "Ga", "As", "Ga", "As", "Ga", "As", "Ga", "As", "Ga", "As", "Ga", "As", "Ga", "As", "Ga", "As", "Ga", "As", "Ga", "As", "Ga", "As", "Ga", "As", "As", "As", "Ga", "Pd", "Ga", "Ga", "As", "Pd", "Pd", "Pd", "As", "Pd", "Pd", "As", "Pd", "Ga", "Pd", "Ga", "Pd", "Pd", "Pd", "Ga", "Pd", "Pd", "Pd", "Pd", "Pd", "Pd", "Pd", "Pd", "Pd", "Pd", "Pd", "Pd", "Pd", "Pd", "Pd", "Pd"], "cartesian_positions_angstrom": [[2.92, 5.376, -18.012], [-1.584, 2.283, -17.68], [-1.724, 8.486, -17.687], [-1.408, 5.389, -17.273], [0.212, 7.296, -16.778], [0.264, 3.656, -16.484], [0.528, 1.167, -16.043], [0.096, 9.654, -15.981], [1.804, 5.635, -15.784], [-1.612, 2.684, -14.935], [-2.116, 5.109, -14.785], [-0.927, 7.327, -14.577], [2.678, 4.092, -13.932], [0.162, 4.643, -13.682], [0.34, 1.928, -13.617], [1.29, 6.807, -13.378], [-2.213, 5.887, -12.47], [-1.476, 3.0, -12.01], [1.58, 3.094, -11.813], [0.092, 9.823, -11.833], [0.024, 7.248, -11.266], [-0.047, 4.752, -10.777], [2.122, 7.257, -10.031], [-2.122, 7.159, -9.977], [-0.075, 11.297, -9.898], [2.062, 8.562, -7.966], [0.003, 4.354, -8.133], [-2.056, 8.562, -7.952], [-0.003, 9.884, -7.936], [0.0, 0.0, -6.015], [-2.005, 7.088, -6.015], [0.0, 5.671, -6.015], [2.005, 7.088, -6.015], [2.005, 2.835, -4.01], [0.0, 9.924, -4.01], [-2.005, 2.835, -4.01], [0.0, 4.253, -4.01], [-4.01, 5.671, -2.005], [-2.005, 7.088, -2.005], [0.0, 5.671, -2.005], [2.005, 7.088, -2.005], [2.005, 2.835, 0.0], [0.0, 9.924, 0.0], [-2.005, 2.835, 0.0], [0.0, 4.253, 0.0], [0.0, 0.0, 2.005], [-2.005, 7.088, 2.005], [0.0, 5.671, 2.005], [2.005, 7.088, 2.005], [-2.005, 8.506, 4.01], [0.0, 9.924, 4.01], [-2.005, 2.835, 4.01], [0.0, 4.253, 4.01], [0.0, 0.0, 6.015], [-2.005, 7.088, 6.015], [0.0, 5.671, 6.015], [2.005, 7.088, 6.015], [0.045, 9.948, 8.038], [0.054, 4.191, 7.997], [-1.918, 8.462, 8.038], [2.283, 5.997, 8.972], [2.05, 8.387, 8.233], [-3.756, 5.401, 10.397], [0.118, 5.456, 10.132], [-0.251, 2.388, 10.38], [-1.828, 6.848, 9.898], [-3.222, 2.349, 10.449], [-1.578, 8.668, 11.368], [2.124, 5.376, 11.793], [-1.735, 4.634, 11.753], [-1.648, 2.18, 12.428], [-0.054, 8.107, 13.192], [-3.753, 5.178, 13.344], [0.708, 2.951, 13.088], [0.05, 5.409, 13.524], [2.208, 6.349, 14.431], [-1.775, 3.653, 14.443], [-1.944, 6.478, 14.436], [-1.774, 9.112, 15.023], [0.242, 4.934, 15.949], [0.2, 7.76, 15.922], [-3.861, 4.924, 15.852], [-3.853, 7.81, 15.872], [-1.836, 6.356, 17.233], [-1.8, 9.189, 17.433], [2.225, 6.345, 17.256], [-1.814, 3.526, 17.253], [-3.853, 7.808, 18.606], [0.157, 4.936, 18.737], [0.235, 7.709, 18.623], [-3.782, 4.931, 18.629], [-1.916, 3.516, 20.037], [-1.915, 6.372, 19.941], [-1.566, 9.153, 20.169], [2.383, 6.328, 20.047]]}}, {"contact_face": "(110)", "contact_strains_percent": [2.6, 2.6], "area_angstrom2": 68.2, "formula": "As41Ga41Pd58", "electron_barrier_eV": 0.67, "hole_barrier_eV": 0.55, "interface_energy_J_per_m2": -1.5, "rough_electron_barriers_at_the_semiconductors_upper_and_lower_faces_from_the_field_in_its_middle_eV": [0.86, 0.49], "depth_of_the_deepest_atom_whose_bonding_differs_from_the_bulks_angstrom": 4.1, "k_mesh": [4, 4, 1], "largest_force_eV_per_angstrom": 0.079, "relaxation_settled": true, "thickest_mixed_layer_angstrom": 6.2, "contact_atoms": 58, "contact_atoms_over_3.6_angstrom_from_the_semiconductors": 3, "structure_from_the_learned_potential": {"lattice_angstrom": [[4.01, 5.671, 0.0], [-8.019, 5.671, 0.0], [0.379, -0.119, 38.555]], "species": ["As", "Ga", "Pd", "Pd", "Pd", "Pd", "Ga", "As", "Pd", "Pd", "Pd", "Pd", "Pd", "Ga", "Pd", "Ga", "Ga", "Pd", "Pd", "As", "Pd", "Pd", "Pd", "As", "Pd", "As", "Pd", "Pd", "As", "As", "As", "Ga", "Ga", "Ga", "Ga", "Ga", "Ga", "As", "As", "As", "Ga", "As", "Ga", "As", "Ga", "As", "Ga", "As", "Ga", "As", "Ga", "As", "Ga", "As", "Ga", "As", "Ga", "As", "Ga", "As", "Ga", "As", "Ga", "As", "Ga", "As", "Ga", "As", "Ga", "As", "Ga", "As", "Ga", "As", "Ga", "As", "Ga", "As", "Ga", "As", "Ga", "As", "As", "As", "As", "Ga", "Ga", "Ga", "Pd", "Pd", "As", "Ga", "Pd", "As", "Pd", "As", "Pd", "Ga", "Pd", "Pd", "Pd", "Ga", "Pd", "As", "Pd", "Pd", "Pd", "Pd", "Ga", "As", "Pd", "Pd", "Pd", "Ga", "Ga", "As", "Pd", "Pd", "Pd", "Pd", "Pd", "Pd", "Pd", "Pd", "Pd", "Pd", "Pd", "Pd", "Pd", "Pd", "Pd", "Pd", "Pd", "Pd", "Pd", "Pd", "Pd", "Pd", "Pd", "Pd"], "cartesian_positions_angstrom": [[-4.618, 3.874, -17.235], [3.376, 6.519, -17.216], [-3.452, 8.311, -16.626], [-1.799, 4.593, -16.701], [0.807, 6.04, -16.496], [-6.086, 7.14, -16.2], [0.999, 3.705, -16.039], [-1.532, 6.811, -15.747], [-0.838, 2.216, -15.158], [3.212, 4.906, -15.26], [-2.019, 10.133, -15.146], [0.457, 8.566, -15.233], [-3.684, 6.019, -14.904], [-4.044, 8.384, -14.195], [-0.741, 4.942, -14.164], [1.436, 6.266, -14.057], [-7.14, 6.44, -13.952], [1.45, 3.21, -13.564], [-1.654, 7.662, -13.443], [-4.344, 4.236, -13.309], [-2.312, 2.651, -12.713], [-2.742, 10.159, -12.385], [-2.679, 5.458, -12.041], [-4.886, 8.846, -11.731], [1.9, 5.373, -11.669], [-0.322, 4.066, -11.931], [0.047, 1.581, -11.586], [-0.503, 9.013, -11.052], [1.611, 7.507, -10.34], [-1.946, 7.161, -10.209], [-5.974, 7.261, -10.102], [-3.924, 10.858, -10.275], [-4.122, 5.65, -10.047], [-0.071, 5.633, -9.913], [-2.018, 8.454, -8.05], [-2.018, 2.831, -8.043], [-6.002, 8.514, -7.996], [-3.99, 9.918, -8.035], [-4.034, 4.257, -8.021], [0.004, 4.213, -7.975], [-4.01, 5.671, -6.015], [-2.005, 7.088, -6.015], [0.0, 0.0, -6.015], [-6.015, 7.088, -6.015], [0.0, 5.671, -6.015], [-2.005, 1.418, -6.015], [-2.005, 8.506, -4.01], [-4.01, 4.253, -4.01], [2.005, 2.835, -4.01], [-4.01, 9.924, -4.01], [-2.005, 2.835, -4.01], [0.0, 4.253, -4.01], [-4.01, 5.671, -2.005], [-2.005, 7.088, -2.005], [0.0, 0.0, -2.005], [-6.015, 7.088, -2.005], [0.0, 5.671, -2.005], [-2.005, 1.418, -2.005], [-2.005, 8.506, 0.0], [-4.01, 4.253, 0.0], [2.005, 2.835, 0.0], [-4.01, 9.924, 0.0], [-2.005, 2.835, 0.0], [0.0, 4.253, 0.0], [-4.01, 5.671, 2.005], [-2.005, 7.088, 2.005], [0.0, 0.0, 2.005], [-6.015, 7.088, 2.005], [0.0, 5.671, 2.005], [-2.005, 1.418, 2.005], [-2.005, 8.506, 4.01], [-4.01, 4.253, 4.01], [2.005, 2.835, 4.01], [-4.01, 9.924, 4.01], [-2.005, 2.835, 4.01], [0.0, 4.253, 4.01], [-4.01, 5.671, 6.015], [-2.005, 7.088, 6.015], [0.0, 0.0, 6.015], [-6.015, 7.088, 6.015], [0.0, 5.671, 6.015], [-2.005, 1.418, 6.015], [-4.059, 9.852, 7.954], [-3.999, 4.356, 8.114], [0.069, 4.286, 8.047], [-1.976, 8.575, 7.936], [-1.968, 2.935, 7.973], [-6.067, 8.302, 8.196], [-4.483, 6.34, 9.653], [2.878, 4.876, 10.098], [-1.958, 6.802, 9.788], [-6.735, 5.244, 10.022], [0.197, 5.699, 9.986], [2.22, 7.237, 10.027], [-1.045, 9.149, 10.486], [-4.859, 8.274, 11.184], [0.831, 1.922, 10.507], [-3.776, 5.22, 11.814], [0.803, 7.746, 12.018], [-3.423, 10.011, 12.28], [1.381, 4.076, 12.211], [-0.963, 3.346, 11.985], [-1.438, 6.014, 12.114], [-1.551, 8.483, 12.867], [-3.782, 7.378, 13.366], [3.124, 6.637, 13.224], [-5.27, 5.084, 13.91], [-2.572, 4.179, 13.799], [-6.411, 7.344, 13.564], [0.892, 5.631, 13.955], [0.046, 3.304, 14.61], [2.841, 3.98, 14.691], [-1.104, 6.886, 14.774], [1.705, 7.911, 15.294], [-3.472, 5.927, 15.448], [-3.037, 10.374, 15.483], [-1.646, 4.542, 16.422], [-5.689, 7.213, 16.05], [-0.334, 9.235, 16.15], [0.997, 5.506, 16.344], [3.629, 6.527, 16.16], [-3.037, 8.194, 16.377], [1.688, 7.855, 17.737], [-2.317, 10.677, 17.731], [-0.99, 6.906, 17.684], [0.406, 3.067, 17.612], [2.98, 3.982, 17.648], [-3.671, 5.944, 17.861], [1.03, 5.47, 19.104], [-3.053, 8.309, 19.13], [-1.583, 4.557, 19.096], [3.66, 6.357, 18.932], [-5.665, 7.317, 19.122], [-0.35, 9.238, 18.946], [0.368, 3.003, 20.376], [-3.645, 5.927, 20.599], [1.709, 7.958, 20.454], [2.979, 4.036, 20.535], [-2.344, 10.591, 20.579], [-0.968, 6.963, 20.419]]}, "structure_relaxed_in_r2scan": {"lattice_angstrom": [[4.01, 5.671, 0.0], [-8.019, 5.671, 0.0], [0.375, -0.146, 38.568]], "species": ["As", "Ga", "Pd", "Pd", "Pd", "Pd", "Ga", "As", "Pd", "Pd", "Pd", "Pd", "Pd", "Ga", "Pd", "Ga", "Ga", "Pd", "Pd", "As", "Pd", "Pd", "Pd", "As", "Pd", "As", "Pd", "Pd", "As", "As", "As", "Ga", "Ga", "Ga", "Ga", "Ga", "Ga", "As", "As", "As", "Ga", "As", "Ga", "As", "Ga", "As", "Ga", "As", "Ga", "As", "Ga", "As", "Ga", "As", "Ga", "As", "Ga", "As", "Ga", "As", "Ga", "As", "Ga", "As", "Ga", "As", "Ga", "As", "Ga", "As", "Ga", "As", "Ga", "As", "Ga", "As", "Ga", "As", "Ga", "As", "Ga", "As", "As", "As", "As", "Ga", "Ga", "Ga", "Pd", "Pd", "As", "Ga", "Pd", "As", "Pd", "As", "Pd", "Ga", "Pd", "Pd", "Pd", "Ga", "Pd", "As", "Pd", "Pd", "Pd", "Pd", "Ga", "As", "Pd", "Pd", "Pd", "Ga", "Ga", "As", "Pd", "Pd", "Pd", "Pd", "Pd", "Pd", "Pd", "Pd", "Pd", "Pd", "Pd", "Pd", "Pd", "Pd", "Pd", "Pd", "Pd", "Pd", "Pd", "Pd", "Pd", "Pd", "Pd", "Pd"], "cartesian_positions_angstrom": [[-4.628, 3.881, -17.256], [3.376, 6.513, -17.207], [-3.482, 8.331, -16.597], [-1.849, 4.613, -16.694], [0.806, 6.051, -16.49], [-6.141, 7.153, -16.292], [0.995, 3.725, -16.029], [-1.564, 6.829, -15.732], [-0.855, 2.236, -15.163], [3.205, 4.919, -15.219], [-2.037, 10.191, -15.172], [0.423, 8.563, -15.238], [-3.72, 6.033, -14.923], [-4.061, 8.387, -14.158], [-0.741, 4.99, -14.165], [1.438, 6.284, -14.026], [-7.116, 6.495, -13.983], [1.438, 3.269, -13.561], [-1.697, 7.691, -13.447], [-4.346, 4.265, -13.325], [-2.279, 2.694, -12.727], [-2.754, 10.171, -12.423], [-2.707, 5.488, -12.031], [-4.906, 8.849, -11.714], [1.915, 5.408, -11.619], [-0.32, 4.127, -11.906], [0.045, 1.601, -11.608], [-0.521, 8.993, -11.077], [1.578, 7.559, -10.336], [-1.925, 7.138, -10.207], [-5.965, 7.237, -10.093], [-3.899, 10.883, -10.288], [-4.122, 5.612, -10.034], [-0.039, 5.636, -9.879], [-2.013, 8.45, -8.063], [-2.012, 2.817, -8.052], [-5.99, 8.51, -7.998], [-3.979, 9.93, -8.046], [-4.027, 4.238, -7.99], [0.013, 4.197, -7.951], [-4.01, 5.671, -6.015], [-2.005, 7.088, -6.015], [0.0, 0.0, -6.015], [-6.015, 7.088, -6.015], [0.0, 5.671, -6.015], [-2.005, 1.418, -6.015], [-2.005, 8.506, -4.01], [-4.01, 4.253, -4.01], [2.005, 2.835, -4.01], [-4.01, 9.924, -4.01], [-2.005, 2.835, -4.01], [0.0, 4.253, -4.01], [-4.01, 5.671, -2.005], [-2.005, 7.088, -2.005], [0.0, 0.0, -2.005], [-6.015, 7.088, -2.005], [0.0, 5.671, -2.005], [-2.005, 1.418, -2.005], [-2.005, 8.506, 0.0], [-4.01, 4.253, 0.0], [2.005, 2.835, 0.0], [-4.01, 9.924, 0.0], [-2.005, 2.835, 0.0], [0.0, 4.253, 0.0], [-4.01, 5.671, 2.005], [-2.005, 7.088, 2.005], [0.0, 0.0, 2.005], [-6.015, 7.088, 2.005], [0.0, 5.671, 2.005], [-2.005, 1.418, 2.005], [-2.005, 8.506, 4.01], [-4.01, 4.253, 4.01], [2.005, 2.835, 4.01], [-4.01, 9.924, 4.01], [-2.005, 2.835, 4.01], [0.0, 4.253, 4.01], [-4.01, 5.671, 6.015], [-2.005, 7.088, 6.015], [0.0, 0.0, 6.015], [-6.015, 7.088, 6.015], [0.0, 5.671, 6.015], [-2.005, 1.418, 6.015], [-4.069, 9.853, 7.968], [-4.035, 4.333, 8.093], [0.038, 4.302, 8.009], [-1.999, 8.538, 7.983], [-2.005, 2.949, 7.991], [-6.089, 8.366, 8.127], [-4.439, 6.324, 9.663], [2.873, 4.849, 10.152], [-1.913, 6.818, 9.859], [-6.75, 5.324, 10.112], [0.289, 5.852, 9.843], [2.385, 7.272, 10.019], [-1.055, 9.226, 10.534], [-4.833, 8.253, 11.226], [0.91, 2.034, 10.399], [-3.555, 5.25, 11.767], [0.857, 7.834, 11.897], [-3.432, 9.99, 12.335], [1.425, 4.073, 12.28], [-0.866, 3.22, 12.072], [-1.126, 5.9, 12.191], [-1.516, 8.412, 12.89], [-3.745, 7.344, 13.372], [3.107, 6.591, 13.311], [-5.227, 5.07, 13.786], [-2.544, 4.152, 13.782], [-6.379, 7.345, 13.572], [0.868, 5.626, 14.007], [0.069, 3.25, 14.676], [2.855, 3.948, 14.778], [-1.131, 6.877, 14.834], [1.716, 7.894, 15.319], [-3.484, 5.915, 15.438], [-2.962, 10.394, 15.416], [-1.695, 4.506, 16.439], [-5.73, 7.17, 16.063], [-0.358, 9.233, 16.128], [0.932, 5.481, 16.39], [3.589, 6.44, 16.205], [-3.084, 8.218, 16.362], [1.64, 7.819, 17.754], [-2.381, 10.626, 17.726], [-1.044, 6.903, 17.701], [0.356, 3.028, 17.628], [2.923, 3.955, 17.681], [-3.7, 5.944, 17.843], [1.002, 5.432, 19.122], [-3.075, 8.282, 19.153], [-1.611, 4.55, 19.11], [3.634, 6.335, 18.968], [-5.697, 7.302, 19.107], [-0.36, 9.248, 18.942], [0.348, 2.992, 20.41], [-3.676, 5.928, 20.602], [1.697, 7.932, 20.447], [2.976, 4.004, 20.563], [-2.356, 10.572, 20.54], [-0.981, 6.968, 20.446]]}}, {"contact_face": "(110)", "contact_strains_percent": [-3.3, -3.3], "area_angstrom2": 90.9, "formula": "As56Ga57Pd80", "electron_barrier_eV": 0.74, "hole_barrier_eV": 0.48, "interface_energy_J_per_m2": -1.53, "rough_electron_barriers_at_the_semiconductors_upper_and_lower_faces_from_the_field_in_its_middle_eV": [0.67, 0.82], "depth_of_the_deepest_atom_whose_bonding_differs_from_the_bulks_angstrom": 4.1, "k_mesh": [4, 2, 1], "largest_force_eV_per_angstrom": 0.055, "relaxation_settled": true, "thickest_mixed_layer_angstrom": 6.7, "contact_atoms": 80, "contact_atoms_over_3.6_angstrom_from_the_semiconductors": 4, "structure_from_the_learned_potential": {"lattice_angstrom": [[8.019, 0.0, 0.0], [0.0, 11.341, 0.0], [1.331, 3.372, 39.703]], "species": ["As", "Ga", "Pd", "Pd", "Pd", "Pd", "Pd", "Pd", "Pd", "As", "As", "Pd", "Ga", "Pd", "Ga", "Pd", "Pd", "Ga", "Pd", "Ga", "Pd", "Pd", "Pd", "Pd", "As", "Pd", "Pd", "Ga", "Ga", "Pd", "Pd", "Pd", "Pd", "Ga", "Pd", "Pd", "Ga", "Pd", "Pd", "As", "As", "Pd", "As", "As", "As", "As", "As", "As", "Ga", "Ga", "Ga", "Ga", "Ga", "Ga", "Ga", "Ga", "As", "As", "As", "As", "Ga", "As", "Ga", "As", "Ga", "As", "Ga", "As", "Ga", "As", "Ga", "As", "Ga", "As", "Ga", "As", "Ga", "As", "Ga", "As", "Ga", "As", "Ga", "As", "Ga", "As", "Ga", "As", "Ga", "As", "Ga", "As", "Ga", "As", "Ga", "As", "Ga", "As", "Ga", "As", "Ga", "As", "Ga", "As", "Ga", "As", "Ga", "As", "Ga", "As", "Ga", "As", "Ga", "As", "Ga", "As", "As", "As", "As", "As", "Ga", "Ga", "Ga", "Pd", "Ga", "Ga", "Pd", "As", "Ga", "Ga", "As", "Pd", "Pd", "Pd", "Pd", "As", "As", "Pd", "Pd", "Pd", "Pd", "Pd", "Pd", "As", "Ga", "Pd", "As", "Pd", "Pd", "Pd", "Ga", "Pd", "Pd", "Ga", "Ga", "As", "Pd", "As", "Pd", "Pd", "Pd", "Pd", "Pd", "Pd", "Pd", "Ga", "Pd", "Pd", "Pd", "Pd", "Pd", "Pd", "Pd", "Pd", "Pd", "Pd", "Pd", "Pd", "Pd", "Pd", "Pd", "Pd", "Pd", "Pd", "Pd", "Pd", "Pd", "Pd", "Pd", "Pd", "Pd", "Pd", "Pd"], "cartesian_positions_angstrom": [[4.989, 8.373, -18.522], [1.3, 7.114, -18.235], [5.734, 5.962, -17.94], [7.669, 0.701, -17.977], [3.829, 10.64, -17.88], [0.616, 9.509, -17.833], [3.186, 2.003, -17.77], [2.13, 4.729, -17.713], [6.674, 3.277, -17.758], [4.389, 4.078, -17.198], [5.468, 1.012, -17.117], [3.469, 7.29, -16.908], [0.953, 2.545, -16.732], [7.417, 7.524, -16.41], [-0.021, 5.168, -16.451], [1.705, 11.447, -16.24], [6.046, 9.981, -16.463], [3.487, 9.546, -15.607], [1.71, 7.815, -14.874], [0.112, 9.778, -15.201], [5.738, 4.838, -15.308], [7.246, 1.059, -15.173], [3.092, 3.451, -15.127], [4.164, 0.636, -15.112], [3.573, 6.054, -14.74], [0.199, 3.582, -14.458], [5.204, 7.884, -14.686], [5.448, 2.641, -14.192], [1.665, 1.473, -14.044], [7.553, 6.384, -13.786], [2.126, 10.417, -13.566], [5.977, 10.495, -13.528], [2.058, 5.339, -13.04], [0.966, 7.983, -12.484], [5.125, 5.519, -12.72], [6.917, 1.844, -12.411], [6.201, 8.121, -12.392], [3.897, 1.46, -12.504], [3.433, 7.833, -12.433], [7.491, 4.442, -12.175], [-0.031, 10.261, -12.122], [1.432, 2.848, -11.933], [4.047, 10.191, -12.052], [3.63, 3.845, -11.811], [2.038, 7.142, -10.185], [6.007, 1.499, -10.093], [6.038, 7.128, -10.073], [1.929, 1.411, -10.006], [0.019, 5.673, -10.006], [7.942, 11.353, -9.894], [4.036, 5.658, -10.045], [4.015, 11.428, -9.902], [6.034, 2.853, -8.043], [2.006, 8.481, -8.062], [2.02, 2.833, -8.02], [6.003, 8.502, -8.018], [0.028, 4.255, -8.016], [8.014, 9.874, -7.984], [4.0, 9.906, -7.998], [4.021, 4.258, -8.016], [0.0, 0.0, -6.015], [6.015, 7.088, -6.015], [0.0, 5.671, -6.015], [6.015, 1.418, -6.015], [4.01, 0.0, -6.015], [2.005, 7.088, -6.015], [4.01, 5.671, -6.015], [2.005, 1.418, -6.015], [2.005, 2.835, -4.01], [0.0, 9.924, -4.01], [2.005, 8.506, -4.01], [0.0, 4.253, -4.01], [6.015, 2.835, -4.01], [4.01, 9.924, -4.01], [6.015, 8.506, -4.01], [4.01, 4.253, -4.01], [4.01, 5.671, -2.005], [2.005, 1.418, -2.005], [4.01, 11.341, -2.005], [2.005, 7.088, -2.005], [8.019, 5.671, -2.005], [6.015, 1.418, -2.005], [8.019, 11.341, -2.005], [6.015, 7.088, -2.005], [6.015, 8.506, 0.0], [4.01, 4.253, 0.0], [6.015, 2.835, 0.0], [4.01, 9.924, 0.0], [2.005, 8.506, 0.0], [0.0, 4.253, 0.0], [2.005, 2.835, 0.0], [0.0, 9.924, 0.0], [0.0, 0.0, 2.005], [6.015, 7.088, 2.005], [0.0, 5.671, 2.005], [6.015, 1.418, 2.005], [4.01, 0.0, 2.005], [2.005, 7.088, 2.005], [4.01, 5.671, 2.005], [2.005, 1.418, 2.005], [2.005, 2.835, 4.01], [0.0, 9.924, 4.01], [2.005, 8.506, 4.01], [0.0, 4.253, 4.01], [6.015, 2.835, 4.01], [4.01, 9.924, 4.01], [6.015, 8.506, 4.01], [4.01, 4.253, 4.01], [4.01, 5.671, 6.015], [2.005, 1.418, 6.015], [4.01, 0.0, 6.015], [2.005, 7.088, 6.015], [0.0, 5.671, 6.015], [6.015, 1.418, 6.015], [0.0, 0.0, 6.015], [6.015, 7.088, 6.015], [-0.048, 4.298, 8.016], [3.9, 4.134, 7.914], [4.019, 9.836, 7.998], [0.118, 9.957, 8.036], [6.013, 2.871, 7.96], [2.109, 8.254, 8.234], [6.068, 8.458, 8.099], [1.864, 4.295, 9.642], [2.1, 2.217, 8.335], [7.13, 5.753, 9.777], [0.044, 8.118, 9.748], [4.263, 5.359, 10.019], [0.183, 11.493, 9.95], [3.9, 11.244, 9.949], [6.062, 1.524, 9.99], [5.406, 7.506, 10.375], [2.509, 7.071, 10.461], [2.088, 1.458, 10.676], [5.871, 3.903, 11.3], [0.483, 3.922, 11.657], [6.918, 8.829, 11.836], [4.672, 1.196, 11.952], [4.231, 9.571, 12.004], [7.548, 1.667, 12.033], [3.051, 4.817, 12.135], [0.024, 6.472, 12.016], [1.385, 9.005, 12.3], [2.492, 11.261, 12.574], [3.407, 7.312, 12.83], [6.474, 10.74, 13.174], [4.475, 3.179, 13.42], [1.821, 2.616, 13.384], [5.796, 7.606, 13.676], [6.873, 4.6, 13.832], [1.306, 5.552, 13.907], [0.797, 11.368, 14.331], [3.784, 0.938, 14.489], [7.475, 2.2, 14.593], [4.81, 9.796, 14.752], [1.277, 8.662, 14.818], [3.399, 4.839, 14.917], [5.533, 5.855, 15.496], [3.573, 7.629, 15.452], [-0.032, 6.64, 15.63], [5.348, 3.032, 15.731], [7.124, 9.237, 15.719], [6.23, 0.42, 15.774], [0.902, 3.95, 15.79], [2.701, 10.281, 15.966], [1.86, 1.593, 16.157], [2.21, 5.97, 17.209], [6.723, 4.779, 17.327], [3.123, 3.485, 17.322], [1.287, 8.456, 17.313], [5.796, 7.332, 17.327], [0.45, 11.078, 17.26], [4.926, 9.778, 17.322], [7.57, 2.242, 17.317], [4.018, 0.977, 17.289], [0.063, 6.648, 18.826], [4.41, 5.381, 18.746], [0.936, 4.146, 18.798], [7.185, 9.172, 18.794], [3.476, 7.86, 18.729], [6.254, 0.336, 18.701], [2.62, 10.383, 18.759], [5.337, 2.873, 18.748], [1.791, 1.612, 18.814], [5.761, 7.261, 20.134], [2.28, 6.046, 20.358], [6.665, 4.75, 20.19], [4.838, 9.737, 20.157], [1.324, 8.541, 20.406], [4.01, 0.912, 20.205], [0.496, 11.092, 20.276], [3.154, 3.497, 20.269], [7.585, 2.254, 20.281]]}, "structure_relaxed_in_r2scan": {"lattice_angstrom": [[8.019, 0.0, 0.0], [0.0, 11.341, 0.0], [1.334, 3.373, 39.743]], "species": ["As", "Ga", "Pd", "Pd", "Pd", "Pd", "Pd", "Pd", "Pd", "As", "As", "Pd", "Ga", "Pd", "Ga", "Pd", "Pd", "Ga", "Pd", "Ga", "Pd", "Pd", "Pd", "Pd", "As", "Pd", "Pd", "Ga", "Ga", "Pd", "Pd", "Pd", "Pd", "Ga", "Pd", "Pd", "Ga", "Pd", "Pd", "As", "As", "Pd", "As", "As", "As", "As", "As", "As", "Ga", "Ga", "Ga", "Ga", "Ga", "Ga", "Ga", "Ga", "As", "As", "As", "As", "Ga", "As", "Ga", "As", "Ga", "As", "Ga", "As", "Ga", "As", "Ga", "As", "Ga", "As", "Ga", "As", "Ga", "As", "Ga", "As", "Ga", "As", "Ga", "As", "Ga", "As", "Ga", "As", "Ga", "As", "Ga", "As", "Ga", "As", "Ga", "As", "Ga", "As", "Ga", "As", "Ga", "As", "Ga", "As", "Ga", "As", "Ga", "As", "Ga", "As", "Ga", "As", "Ga", "As", "Ga", "As", "As", "As", "As", "As", "Ga", "Ga", "Ga", "Pd", "Ga", "Ga", "Pd", "As", "Ga", "Ga", "As", "Pd", "Pd", "Pd", "Pd", "As", "As", "Pd", "Pd", "Pd", "Pd", "Pd", "Pd", "As", "Ga", "Pd", "As", "Pd", "Pd", "Pd", "Ga", "Pd", "Pd", "Ga", "Ga", "As", "Pd", "As", "Pd", "Pd", "Pd", "Pd", "Pd", "Pd", "Pd", "Ga", "Pd", "Pd", "Pd", "Pd", "Pd", "Pd", "Pd", "Pd", "Pd", "Pd", "Pd", "Pd", "Pd", "Pd", "Pd", "Pd", "Pd", "Pd", "Pd", "Pd", "Pd", "Pd", "Pd", "Pd", "Pd", "Pd", "Pd"], "cartesian_positions_angstrom": [[4.968, 8.362, -18.601], [1.307, 7.107, -18.279], [5.736, 5.98, -17.938], [7.685, 0.704, -18.009], [3.842, 10.616, -17.909], [0.604, 9.514, -17.876], [3.179, 1.998, -17.791], [2.109, 4.676, -17.749], [6.67, 3.278, -17.779], [4.388, 4.095, -17.204], [5.471, 0.988, -17.164], [3.478, 7.366, -16.923], [0.944, 2.507, -16.759], [7.464, 7.524, -16.433], [-0.036, 5.158, -16.515], [1.726, 11.419, -16.248], [6.049, 9.95, -16.467], [3.503, 9.568, -15.612], [1.757, 7.85, -14.84], [0.129, 9.748, -15.242], [5.765, 4.824, -15.314], [7.275, 1.026, -15.169], [3.141, 3.454, -15.108], [4.212, 0.614, -15.122], [3.571, 6.054, -14.779], [0.232, 3.583, -14.525], [5.2, 7.889, -14.689], [5.497, 2.616, -14.246], [1.671, 1.492, -14.073], [7.546, 6.385, -13.813], [2.136, 10.453, -13.565], [6.012, 10.475, -13.49], [2.057, 5.398, -13.028], [0.988, 7.939, -12.465], [5.109, 5.553, -12.749], [6.884, 1.855, -12.394], [6.214, 8.086, -12.4], [3.907, 1.515, -12.535], [3.48, 7.874, -12.414], [7.518, 4.469, -12.19], [0.014, 10.231, -12.098], [1.422, 2.883, -11.95], [4.048, 10.231, -12.05], [3.616, 3.888, -11.814], [2.0, 7.129, -10.156], [5.998, 1.481, -10.082], [6.01, 7.139, -10.066], [1.922, 1.407, -10.009], [-0.017, 5.656, -10.005], [7.941, 11.35, -9.905], [3.991, 5.663, -10.016], [4.007, 11.433, -9.895], [6.027, 2.844, -8.042], [1.987, 8.476, -8.056], [2.011, 2.836, -8.024], [5.978, 8.51, -8.012], [0.012, 4.253, -8.006], [8.002, 9.874, -7.978], [3.976, 9.909, -7.99], [4.017, 4.255, -7.996], [0.0, 0.0, -6.015], [6.015, 7.088, -6.015], [0.0, 5.671, -6.015], [6.015, 1.418, -6.015], [4.01, 0.0, -6.015], [2.005, 7.088, -6.015], [4.01, 5.671, -6.015], [2.005, 1.418, -6.015], [2.005, 2.835, -4.01], [0.0, 9.924, -4.01], [2.005, 8.506, -4.01], [0.0, 4.253, -4.01], [6.015, 2.835, -4.01], [4.01, 9.924, -4.01], [6.015, 8.506, -4.01], [4.01, 4.253, -4.01], [4.01, 5.671, -2.005], [2.005, 1.418, -2.005], [4.01, 11.341, -2.005], [2.005, 7.088, -2.005], [8.019, 5.671, -2.005], [6.015, 1.418, -2.005], [8.019, 11.341, -2.005], [6.015, 7.088, -2.005], [6.015, 8.506, 0.0], [4.01, 4.253, 0.0], [6.015, 2.835, 0.0], [4.01, 9.924, 0.0], [2.005, 8.506, 0.0], [0.0, 4.253, 0.0], [2.005, 2.835, 0.0], [0.0, 9.924, 0.0], [0.0, 0.0, 2.005], [6.015, 7.088, 2.005], [0.0, 5.671, 2.005], [6.015, 1.418, 2.005], [4.01, 0.0, 2.005], [2.005, 7.088, 2.005], [4.01, 5.671, 2.005], [2.005, 1.418, 2.005], [2.005, 2.835, 4.01], [0.0, 9.924, 4.01], [2.005, 8.506, 4.01], [0.0, 4.253, 4.01], [6.015, 2.835, 4.01], [4.01, 9.924, 4.01], [6.015, 8.506, 4.01], [4.01, 4.253, 4.01], [4.01, 5.671, 6.015], [2.005, 1.418, 6.015], [4.01, 0.0, 6.015], [2.005, 7.088, 6.015], [0.0, 5.671, 6.015], [6.015, 1.418, 6.015], [0.0, 0.0, 6.015], [6.015, 7.088, 6.015], [-0.064, 4.331, 8.014], [3.908, 4.134, 7.916], [4.004, 9.833, 7.978], [0.103, 9.936, 8.02], [6.024, 2.886, 7.951], [2.116, 8.224, 8.26], [6.049, 8.461, 8.119], [1.833, 4.327, 9.639], [2.119, 2.271, 8.312], [7.096, 5.741, 9.809], [0.026, 8.084, 9.735], [4.282, 5.377, 9.999], [0.202, 11.585, 9.79], [3.887, 11.172, 9.968], [6.068, 1.536, 9.978], [5.362, 7.555, 10.418], [2.485, 7.035, 10.472], [2.096, 1.445, 10.633], [5.877, 3.869, 11.315], [0.454, 3.915, 11.656], [6.936, 8.82, 11.826], [4.676, 1.171, 11.906], [4.194, 9.57, 12.054], [7.546, 1.589, 12.019], [3.102, 4.782, 12.128], [0.041, 6.496, 12.024], [1.384, 9.004, 12.342], [2.45, 11.281, 12.564], [3.353, 7.3, 12.822], [6.458, 10.695, 13.18], [4.492, 3.15, 13.409], [1.782, 2.59, 13.379], [5.739, 7.628, 13.652], [6.884, 4.62, 13.84], [1.312, 5.483, 13.87], [0.767, 11.356, 14.345], [3.782, 0.931, 14.463], [7.475, 2.199, 14.604], [4.815, 9.789, 14.787], [1.266, 8.658, 14.85], [3.425, 4.847, 14.924], [5.544, 5.879, 15.522], [3.573, 7.636, 15.482], [-0.001, 6.616, 15.618], [5.355, 3.04, 15.724], [7.11, 9.209, 15.738], [6.225, 0.416, 15.76], [0.933, 3.932, 15.78], [2.704, 10.288, 15.962], [1.87, 1.556, 16.187], [2.201, 5.959, 17.221], [6.756, 4.784, 17.328], [3.125, 3.479, 17.318], [1.281, 8.449, 17.331], [5.812, 7.316, 17.367], [0.449, 11.064, 17.26], [4.925, 9.764, 17.346], [7.585, 2.238, 17.31], [4.034, 0.974, 17.288], [0.068, 6.644, 18.862], [4.406, 5.371, 18.753], [0.942, 4.137, 18.808], [7.187, 9.162, 18.822], [3.483, 7.85, 18.749], [6.266, 0.331, 18.685], [2.612, 10.374, 18.763], [5.34, 2.872, 18.734], [1.798, 1.61, 18.824], [5.76, 7.246, 20.176], [2.288, 6.034, 20.345], [6.652, 4.737, 20.199], [4.829, 9.729, 20.197], [1.328, 8.539, 20.408], [4.003, 0.918, 20.19], [0.492, 11.094, 20.289], [3.163, 3.488, 20.287], [7.59, 2.253, 20.295]]}}, {"contact_face": "(111)", "contact_strains_percent": [-0.0, -6.2], "area_angstrom2": 68.2, "formula": "As42Ga41Pd67", "electron_barrier_eV": 0.64, "hole_barrier_eV": 0.59, "interface_energy_J_per_m2": -1.93, "rough_electron_barriers_at_the_semiconductors_upper_and_lower_faces_from_the_field_in_its_middle_eV": [0.58, 0.69], "depth_of_the_deepest_atom_whose_bonding_differs_from_the_bulks_angstrom": 4.0, "k_mesh": [4, 4, 1], "largest_force_eV_per_angstrom": 0.053, "relaxation_settled": true, "thickest_mixed_layer_angstrom": 8.8, "contact_atoms": 67, "contact_atoms_over_3.6_angstrom_from_the_semiconductors": 3, "structure_from_the_learned_potential": {"lattice_angstrom": [[4.01, 5.671, 0.0], [-8.019, 5.671, 0.0], [0.056, -3.736, 40.803]], "species": ["As", "Ga", "Ga", "Ga", "Pd", "Pd", "Pd", "Pd", "Pd", "Pd", "Pd", "Ga", "Ga", "Pd", "Pd", "Pd", "As", "Pd", "Pd", "As", "Pd", "Pd", "As", "Pd", "Pd", "Ga", "Pd", "Pd", "Pd", "As", "As", "Pd", "Pd", "Pd", "As", "As", "Ga", "As", "Ga", "Ga", "Ga", "Ga", "Ga", "As", "As", "As", "Ga", "As", "Ga", "As", "Ga", "As", "Ga", "As", "Ga", "As", "Ga", "As", "Ga", "As", "Ga", "As", "Ga", "As", "Ga", "As", "Ga", "As", "Ga", "As", "Ga", "As", "Ga", "As", "Ga", "As", "Ga", "As", "Ga", "As", "Ga", "As", "Ga", "As", "Ga", "As", "Ga", "As", "As", "As", "As", "Ga", "Ga", "Ga", "Pd", "As", "As", "As", "Pd", "Pd", "Pd", "Pd", "Ga", "Pd", "As", "Pd", "Ga", "Ga", "Pd", "Pd", "Pd", "Pd", "Pd", "Pd", "Ga", "Pd", "Pd", "Ga", "Pd", "Pd", "Pd", "Pd", "Pd", "Pd", "Pd", "Pd", "As", "As", "Pd", "Pd", "Pd", "Pd", "Pd", "Pd", "Pd", "Pd", "Pd", "Pd", "Pd", "Pd", "Pd", "Pd", "Pd", "Pd", "Pd", "Pd", "Pd", "Pd", "Pd", "Pd"], "cartesian_positions_angstrom": [[0.794, 7.208, -18.403], [-2.829, 8.381, -18.644], [0.818, 1.696, -17.69], [-3.644, 5.018, -19.318], [-2.951, 10.601, -16.87], [-4.57, 6.516, -17.492], [-0.714, 9.08, -17.699], [-2.021, 3.557, -17.387], [0.675, 4.303, -17.536], [-1.517, 6.319, -17.724], [2.587, 6.241, -16.91], [-4.9, 8.916, -16.412], [-4.84, 4.578, -15.547], [-3.047, 6.547, -15.198], [-0.169, 2.629, -15.473], [-5.867, 6.957, -15.031], [-0.783, 5.194, -15.657], [-0.546, 7.602, -14.87], [-3.155, 9.266, -14.566], [-2.139, 1.352, -14.712], [-2.543, 3.846, -14.585], [1.788, 4.549, -14.722], [-4.32, 6.632, -13.151], [-0.175, 0.473, -13.452], [-4.796, 4.192, -13.048], [0.996, 2.707, -13.227], [-2.191, 7.58, -12.485], [-0.535, 5.162, -13.026], [1.192, 7.312, -12.341], [-3.454, 9.759, -12.203], [-2.553, 4.078, -12.032], [2.113, 4.425, -11.737], [-6.033, 5.983, -11.42], [-0.427, 3.002, -11.206], [-6.194, 8.078, -10.292], [-2.025, 7.004, -10.117], [-3.929, 5.432, -10.177], [2.098, 7.012, -9.988], [-0.034, 5.546, -10.413], [-3.993, 11.174, -9.958], [-1.986, 2.869, -7.993], [-1.974, 8.407, -8.078], [-6.07, 8.638, -7.905], [-4.038, 4.206, -8.049], [-3.949, 9.859, -7.937], [-0.036, 4.373, -8.075], [-4.01, 5.671, -6.015], [-2.005, 7.088, -6.015], [0.0, 0.0, -6.015], [-6.015, 7.088, -6.015], [0.0, 5.671, -6.015], [-2.005, 1.418, -6.015], [-2.005, 8.506, -4.01], [-4.01, 4.253, -4.01], [2.005, 2.835, -4.01], [-4.01, 9.924, -4.01], [-2.005, 2.835, -4.01], [0.0, 4.253, -4.01], [-4.01, 5.671, -2.005], [-2.005, 7.088, -2.005], [0.0, 0.0, -2.005], [-6.015, 7.088, -2.005], [0.0, 5.671, -2.005], [-2.005, 1.418, -2.005], [-2.005, 8.506, 0.0], [-4.01, 4.253, 0.0], [2.005, 2.835, 0.0], [-4.01, 9.924, 0.0], [-2.005, 2.835, 0.0], [0.0, 4.253, 0.0], [-4.01, 5.671, 2.005], [-2.005, 7.088, 2.005], [0.0, 0.0, 2.005], [-6.015, 7.088, 2.005], [0.0, 5.671, 2.005], [-2.005, 1.418, 2.005], [-2.005, 8.506, 4.01], [-4.01, 4.253, 4.01], [2.005, 2.835, 4.01], [-4.01, 9.924, 4.01], [-2.005, 2.835, 4.01], [0.0, 4.253, 4.01], [-4.01, 5.671, 6.015], [-2.005, 7.088, 6.015], [0.0, 0.0, 6.015], [-6.015, 7.088, 6.015], [0.0, 5.671, 6.015], [-2.005, 1.418, 6.015], [-4.033, 9.814, 7.942], [-3.981, 4.37, 8.063], [0.142, 4.311, 8.154], [-2.036, 2.884, 8.056], [-1.919, 8.552, 8.01], [-6.111, 8.28, 8.141], [1.105, 6.403, 9.168], [3.362, 5.666, 9.914], [-1.309, 6.833, 9.713], [-3.996, 5.97, 10.076], [-0.605, 2.622, 10.095], [-4.451, 8.496, 10.122], [-6.401, 6.516, 9.993], [1.623, 4.867, 11.392], [-2.129, 8.741, 11.322], [0.224, 7.683, 11.499], [-2.062, 3.701, 11.727], [-4.535, 4.794, 12.169], [-2.91, 10.506, 13.355], [-6.339, 8.112, 11.852], [-1.991, 6.077, 12.215], [-0.413, 0.961, 12.377], [-0.054, 3.659, 13.178], [-4.018, 8.184, 12.837], [-6.24, 7.178, 14.156], [-1.445, 8.243, 13.872], [0.47, 6.053, 13.438], [-2.393, 2.534, 13.826], [2.617, 4.61, 14.03], [-3.924, 6.168, 14.375], [-0.519, 1.187, 15.53], [-1.606, 5.498, 14.937], [-6.023, 7.039, 17.019], [0.861, 3.65, 15.866], [-4.102, 8.321, 15.66], [0.704, 6.616, 15.845], [-6.593, 4.783, 15.768], [-3.978, 4.002, 15.525], [-5.144, 10.448, 16.677], [-1.6, 3.312, 16.088], [-3.281, 8.342, 18.822], [-7.746, 5.507, 18.48], [1.627, 6.208, 18.312], [-1.58, 7.83, 16.678], [-5.168, 6.596, 19.505], [-0.33, 2.449, 18.162], [-3.036, 3.193, 17.975], [-5.355, 4.374, 18.179], [2.125, 3.546, 18.674], [-0.88, 5.106, 17.627], [-3.493, 6.065, 17.182], [-2.881, 10.43, 20.899], [-7.405, 7.489, 20.688], [-1.95, 2.798, 20.402], [-4.52, 3.689, 20.692], [-4.998, 8.783, 21.232], [0.066, 4.674, 20.31], [-2.689, 5.405, 19.726], [-4.792, 6.091, 22.077], [2.573, 5.764, 20.796], [-0.762, 7.199, 19.225], [-2.457, 7.559, 21.354]]}, "structure_relaxed_in_r2scan": {"lattice_angstrom": [[4.01, 5.671, 0.0], [-8.019, 5.671, 0.0], [0.024, -3.888, 40.768]], "species": ["As", "Ga", "Ga", "Ga", "Pd", "Pd", "Pd", "Pd", "Pd", "Pd", "Pd", "Ga", "Ga", "Pd", "Pd", "Pd", "As", "Pd", "Pd", "As", "Pd", "Pd", "As", "Pd", "Pd", "Ga", "Pd", "Pd", "Pd", "As", "As", "Pd", "Pd", "Pd", "As", "As", "Ga", "As", "Ga", "Ga", "Ga", "Ga", "Ga", "As", "As", "As", "Ga", "As", "Ga", "As", "Ga", "As", "Ga", "As", "Ga", "As", "Ga", "As", "Ga", "As", "Ga", "As", "Ga", "As", "Ga", "As", "Ga", "As", "Ga", "As", "Ga", "As", "Ga", "As", "Ga", "As", "Ga", "As", "Ga", "As", "Ga", "As", "Ga", "As", "Ga", "As", "Ga", "As", "As", "As", "As", "Ga", "Ga", "Ga", "Pd", "As", "As", "As", "Pd", "Pd", "Pd", "Pd", "Ga", "Pd", "As", "Pd", "Ga", "Ga", "Pd", "Pd", "Pd", "Pd", "Pd", "Pd", "Ga", "Pd", "Pd", "Ga", "Pd", "Pd", "Pd", "Pd", "Pd", "Pd", "Pd", "Pd", "As", "As", "Pd", "Pd", "Pd", "Pd", "Pd", "Pd", "Pd", "Pd", "Pd", "Pd", "Pd", "Pd", "Pd", "Pd", "Pd", "Pd", "Pd", "Pd", "Pd", "Pd", "Pd", "Pd"], "cartesian_positions_angstrom": [[0.829, 7.469, -18.561], [-3.103, 8.065, -18.54], [0.622, 1.53, -17.603], [-4.056, 5.044, -19.88], [-3.099, 10.502, -16.672], [-4.78, 6.478, -17.616], [-0.992, 9.188, -18.215], [-2.461, 3.715, -16.995], [0.537, 4.16, -17.484], [-1.293, 6.379, -17.684], [2.372, 6.176, -16.934], [-5.21, 8.909, -16.524], [-4.732, 4.412, -15.983], [-3.069, 6.232, -15.442], [-0.352, 2.542, -15.442], [-5.906, 6.927, -15.04], [-0.831, 5.068, -15.545], [-0.64, 7.61, -15.082], [-3.704, 8.757, -14.528], [-2.284, 1.264, -14.662], [-2.689, 3.706, -14.202], [1.666, 4.456, -14.67], [-4.17, 6.59, -13.277], [-0.147, 0.279, -13.694], [-5.301, 4.419, -13.631], [0.872, 2.56, -13.205], [-2.032, 7.588, -12.541], [-0.55, 5.089, -12.944], [1.342, 7.178, -12.244], [-3.364, 9.748, -12.273], [-2.541, 3.959, -11.811], [2.205, 4.321, -11.776], [-5.929, 6.003, -11.493], [-0.307, 3.119, -11.039], [-6.096, 8.029, -10.285], [-1.997, 7.056, -10.121], [-3.847, 5.457, -10.179], [2.235, 7.006, -9.925], [0.005, 5.645, -10.409], [-3.927, 11.086, -10.038], [-1.945, 2.893, -7.973], [-1.943, 8.41, -8.065], [-6.013, 8.627, -7.909], [-4.012, 4.229, -8.04], [-3.904, 9.861, -7.934], [0.022, 4.375, -8.08], [-4.01, 5.671, -6.015], [-2.005, 7.088, -6.015], [0.0, 0.0, -6.015], [-6.015, 7.088, -6.015], [0.0, 5.671, -6.015], [-2.005, 1.418, -6.015], [-2.005, 8.506, -4.01], [-4.01, 4.253, -4.01], [2.005, 2.835, -4.01], [-4.01, 9.924, -4.01], [-2.005, 2.835, -4.01], [0.0, 4.253, -4.01], [-4.01, 5.671, -2.005], [-2.005, 7.088, -2.005], [0.0, 0.0, -2.005], [-6.015, 7.088, -2.005], [0.0, 5.671, -2.005], [-2.005, 1.418, -2.005], [-2.005, 8.506, 0.0], [-4.01, 4.253, 0.0], [2.005, 2.835, 0.0], [-4.01, 9.924, 0.0], [-2.005, 2.835, 0.0], [0.0, 4.253, 0.0], [-4.01, 5.671, 2.005], [-2.005, 7.088, 2.005], [0.0, 0.0, 2.005], [-6.015, 7.088, 2.005], [0.0, 5.671, 2.005], [-2.005, 1.418, 2.005], [-2.005, 8.506, 4.01], [-4.01, 4.253, 4.01], [2.005, 2.835, 4.01], [-4.01, 9.924, 4.01], [-2.005, 2.835, 4.01], [0.0, 4.253, 4.01], [-4.01, 5.671, 6.015], [-2.005, 7.088, 6.015], [0.0, 0.0, 6.015], [-6.015, 7.088, 6.015], [0.0, 5.671, 6.015], [-2.005, 1.418, 6.015], [-4.004, 9.854, 7.996], [-4.041, 4.438, 8.094], [0.155, 4.231, 8.134], [-2.096, 2.972, 8.019], [-1.916, 8.536, 8.01], [-5.957, 8.342, 8.116], [1.084, 6.436, 8.914], [3.308, 5.833, 9.767], [-1.237, 6.902, 9.729], [-4.545, 5.606, 10.361], [-0.772, 2.814, 10.09], [-3.972, 8.092, 10.09], [-6.536, 6.96, 10.12], [1.352, 4.642, 10.941], [-1.806, 8.75, 11.47], [0.561, 7.792, 11.273], [-1.831, 3.915, 11.974], [-4.632, 4.757, 12.904], [-3.088, 10.942, 13.054], [-5.585, 8.392, 11.997], [-2.579, 6.191, 11.729], [-0.866, 0.845, 12.088], [0.257, 3.225, 13.059], [-3.502, 8.395, 13.266], [-5.869, 7.139, 14.165], [-0.94, 7.683, 13.623], [0.667, 5.836, 13.147], [-2.284, 2.414, 13.8], [2.596, 4.504, 13.989], [-3.598, 6.325, 14.841], [-0.382, 0.984, 15.276], [-1.456, 5.081, 14.422], [-6.263, 6.626, 16.961], [0.81, 3.442, 15.804], [-4.405, 8.471, 16.218], [0.759, 6.437, 15.809], [-6.52, 4.497, 15.26], [-3.93, 3.879, 15.488], [-5.462, 10.622, 16.739], [-1.679, 2.989, 16.098], [-3.556, 8.185, 18.887], [-8.018, 5.301, 18.641], [1.385, 6.16, 18.553], [-1.788, 7.546, 16.154], [-5.418, 6.284, 19.448], [-0.506, 2.236, 18.128], [-3.159, 3.156, 18.019], [-5.682, 4.092, 17.832], [1.918, 3.324, 18.518], [-1.008, 4.928, 17.368], [-3.634, 5.916, 17.33], [-3.085, 10.216, 20.996], [-7.591, 7.269, 20.786], [-2.094, 2.585, 20.473], [-4.726, 3.564, 20.421], [-5.148, 8.524, 21.116], [-0.099, 4.373, 20.034], [-2.737, 5.246, 19.822], [-4.849, 5.891, 22.008], [2.262, 5.563, 21.118], [-1.159, 7.149, 18.743], [-2.592, 7.409, 21.342]]}}], "notes_on_the_results": {"notes": ["in all of its cells the two crystals have mixed, so the interface isn't abrupt: the barrier there is that of the mixed layer found, and not of the contact's own crystal and face, and the interface energy includes the heat of that reaction, as far as this thin cell and short search let it go", "in cell 4 the thin contact has sheared, changed its structure or lost its order, as most atoms in its middle have left its crystal's sites, and the interface energy includes what that gained", "the calculated gap is 0.2 to 0.4 eV narrower than the measured one"]}, "run_times": ["structure search with the learned potential PET-MAD, 8 runs (95 to 197 atoms): 337 to 1,146 s each on 16 vCPUs (AMD EPYC, Intel Xeon).", "r²SCAN relaxation in our DFT code, 3 runs (95 to 150 atoms): 74 to 713 s each on 16 vCPUs (AMD EPYC).", "r²SCAN single point in our DFT code (95 atoms): 339 s on 16 vCPUs (AMD EPYC).", "r²SCAN single point in our DFT code, 3 runs (140 to 193 atoms): 239 to 385 s each on 60 vCPUs (AMD EPYC).", "r²SCAN relaxation in our DFT code (193 atoms): 174 s on 60 vCPUs (AMD EPYC)."]}